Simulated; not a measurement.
{"material": "amorphous Ge₀.₇B₀.₃O₁.₈₅ on Si", "family": "amorphous insulators on silicon, germanium and other cubic channels", "design": {"channel": "Si", "host": "Ge", "guest": "B", "share": 0.3, "nitrogen": 0}, "what": "one cell of amorphous Ge₀.₇B₀.₃O₁.₈₅", "formula": "B12Ge28O74", "method": "Quenched from the melt with the learned potential PET-MAD, which also gave the vibrations, and relaxed with its cell in r²SCAN (our DFT code). The gap with vibrations is from one snapshot, so its difference from the gap at rest is noisy. A gap is at Γ. It passes over one filled level for every 20 anions, and up to as many empty ones that are spread over fewer than ten atoms. The optical permittivity is from r²SCAN in VASP.", "check_against_measurements": {"summary": "This method failed its check, against internal photoemission from one group on 12 channels and photoemission from seven groups on silicon. Between channels, a change in the insulator's conduction edge over the channel's valence edge was 0.68 eV off (root mean square), where 0.5 was allowed and predicting no change gives 0.70. A change of insulator was 0.69 eV off for electrons, against 0.64, and 0.87 for holes, against 0.92. Without silica, both were about twice as far off as predicting no change. Against internal photoemission, the conduction edges of insulators other than silica lay 0.5 eV too low on silicon, on average, and 0.5 eV too high on germanium. Barriers for holes were 0.7 eV too high on average, and Al₂O₃'s and HfO₂'s on silicon 0.9 to 2.3 eV too high. Nine of the alloy channels weren't compared, SiGe among them. The channel's gap, which the barrier for electrons subtracts, is unchecked, as are the density, the permittivity and the bonds.", "properties": {}}, "caveats": ["By our own rule, a cell is partly crystallised if its cations' strongest Bragg peak is over half a perfect crystal's. Glassy ones have 0.15 to 0.4 of it, and some lie between.", "The hybrid's gaps of these glasses can miss those of real films by about 2 eV either way. Silica's is 9.9 eV against a measured 8.9 (Afanas'ev and Stesmans, 2000)."], "quench_ps": 14.4, "partly_crystallised": false, "density_g_cm3": 3.033, "optical_permittivity_zz": 2.313, "gap_ev": {"r2scan": 4.193, "hse06": 5.417, "dielectric_dependent_pbe0": 8.144, "dielectric_dependent_pbe0_with_vibrations": 7.74}, "cations": {"B": {"anions_around": 3.0, "median_bond_angstrom": 1.371}, "Ge": {"anions_around": 4.071, "median_bond_angstrom": 1.749}}, "largest_force_left_ev_angstrom": 0.038, "structure_from_learned_potential": {"lattice_angstrom": [[12.239, 0.0, 0.0], [0.0, 12.239, 0.0], [0.0, 0.0, 12.239]], "sites_fractional": [["Ge", 0.5048, 0.693, 0.104], ["B", 0.3106, 0.716, 0.9686], ["B", 0.8147, 0.5489, 0.377], ["B", 0.4987, 0.8219, 0.9094], ["Ge", 0.7662, 0.7393, 0.105], ["O", 0.2331, 0.1034, 0.5266], ["O", 0.6197, 0.341, 0.3536], ["O", 0.7093, 0.1354, 0.8165], ["Ge", 0.3616, 0.6309, 0.5458], ["O", 0.5816, 0.8244, 0.6754], ["O", 0.8079, 0.208, 0.3753], ["O", 0.2237, 0.5197, 0.3672], ["Ge", 0.7516, 0.6916, 0.5609], ["O", 0.642, 0.6667, 0.0987], ["O", 0.473, 0.4227, 0.9515], ["O", 0.0967, 0.2016, 0.8637], ["O", 0.8109, 0.9808, 0.3212], ["O", 0.8808, 0.1427, 0.0784], ["O", 0.9684, 0.5048, 0.2038], ["B", 0.1653, 0.7186, 0.8047], ["O", 0.6063, 0.8192, 0.928], ["Ge", 0.7595, 0.2105, 0.1119], ["B", 0.2052, 0.5785, 0.2733], ["Ge", 0.7602, 0.3335, 0.3247], ["O", 0.4569, 0.7925, 0.1912], ["O", 0.0116, 0.5722, 0.6216], ["Ge", 0.87, 0.2867, 0.7026], ["O", 0.7879, 0.8153, 0.9866], ["O", 0.9105, 0.9202, 0.1638], ["B", 0.8848, 0.5765, 0.1902], ["O", 0.2404, 0.5917, 0.6114], ["Ge", 0.0649, 0.5079, 0.8693], ["Ge", 0.1255, 0.2835, 0.7508], ["O", 0.2596, 0.7708, 0.8558], ["O", 0.4143, 0.5056, 0.4997], ["O", 0.4374, 0.5715, 0.129], ["O", 0.4447, 0.1963, 0.5538], ["Ge", 0.8939, 0.5365, 0.6934], ["O", 0.4176, 0.1728, 0.9967], ["Ge", 0.4419, 0.3083, 0.0349], ["O", 0.7055, 0.2314, 0.9824], ["Ge", 0.9701, 0.0377, 0.1113], ["O", 0.757, 0.8662, 0.8081], ["Ge", 0.0811, 0.4511, 0.1358], ["Ge", 0.3264, 0.4329, 0.4132], ["O", 0.7841, 0.3338, 0.1821], ["O", 0.2871, 0.1737, 0.2029], ["O", 0.6818, 0.1266, 0.2014], ["O", 0.1946, 0.6873, 0.272], ["Ge", 0.1171, 0.6631, 0.5931], ["Ge", 0.492, 0.104, 0.4505], ["O", 0.6099, 0.6757, 0.5487], ["O", 0.7832, 0.1909, 0.6424], ["O", 0.5349, 0.2996, 0.1429], ["O", 0.1974, 0.887, 0.4848], ["O", 0.3442, 0.7234, 0.4395], ["Ge", 0.3018, 0.2216, 0.5654], ["O", 0.4223, 0.9812, 0.472], ["O", 0.1423, 0.4211, 0.7869], ["O", 0.8909, 0.9906, 0.6918], ["O", 0.0289, 0.9979, 0.9874], ["O", 0.134, 0.7573, 0.706], ["O", 0.2595, 0.3258, 0.4786], ["O", 0.4404, 0.7392, 0.9675], ["O", 0.1898, 0.1361, 0.0328], ["O", 0.1027, 0.7098, 0.4616], ["O", 0.7925, 0.635, 0.6866], ["O", 0.8092, 0.5874, 0.2717], ["Ge", 0.326, 0.1013, 0.0802], ["Ge", 0.311, 0.9074, 0.8078], ["Ge", 0.709, 0.8961, 0.6765], ["O", 0.0786, 0.9958, 0.7756], ["O", 0.2557, 0.8803, 0.2831], ["O", 0.8374, 0.2803, 0.8445], ["O", 0.0612, 0.0906, 0.2097], ["O", 0.6746, 0.0316, 0.6583], ["O", 0.2544, 0.0058, 0.893], ["B", 0.7532, 0.2156, 0.8809], ["Ge", 0.3689, 0.5019, 0.0233], ["Ge", 0.7282, 0.095, 0.3364], ["Ge", 0.2179, 0.7766, 0.3889], ["O", 0.3668, 0.9694, 0.0984], ["O", 0.9285, 0.5156, 0.8307], ["O", 0.3141, 0.3754, 0.0688], ["O", 0.8203, 0.6236, 0.4588], ["O", 0.782, 0.8308, 0.5708], ["O", 0.8181, 0.4395, 0.3985], ["O", 0.7572, 0.8226, 0.2218], ["O", 0.4429, 0.6967, 0.6435], ["O", 0.2999, 0.6019, 0.9516], ["O", 0.0084, 0.2659, 0.6695], ["Ge", 0.3243, 0.8474, 0.1655], ["B", 0.9822, 0.9916, 0.7332], ["B", 0.5463, 0.7343, 0.6213], ["Ge", 0.1226, 0.0668, 0.9026], ["O", 0.0849, 0.3162, 0.1845], ["O", 0.6299, 0.0681, 0.4358], ["O", 0.1143, 0.6418, 0.8641], ["O", 0.4461, 0.8979, 0.8519], ["O", 0.1949, 0.526, 0.1729], ["O", 0.0689, 0.4475, 0.9962], ["O", 0.8725, 0.6432, 0.1014], ["B", 0.7266, 0.1182, 0.7062], ["B", 0.7157, 0.8349, 0.9041], ["O", 0.2663, 0.7685, 0.0587], ["O", 0.8371, 0.414, 0.648], ["B", 0.8253, 0.9099, 0.2364], ["Ge", 0.1494, 0.1934, 0.1664], ["Ge", 0.293, 0.9739, 0.5355], ["Ge", 0.5044, 0.2974, 0.2824], ["O", 0.4643, 0.1674, 0.3252], ["O", 0.3989, 0.3899, 0.2995], ["O", 0.3166, 0.9376, 0.6731], ["O", 0.2537, 0.2491, 0.6975]]}, "structure_after_r2scan": {"lattice_angstrom": [[12.387, 0.008, 0.456], [0.008, 12.155, 0.03], [0.456, 0.03, 12.19]], "sites_fractional": [["Ge", 0.5007, 0.6934, 0.0977], ["B", 0.3129, 0.7136, 0.9659], ["B", 0.8094, 0.5426, 0.3806], ["B", 0.498, 0.8328, 0.9111], ["Ge", 0.7589, 0.7375, 0.1004], ["O", 0.2292, 0.1059, 0.5512], ["O", 0.6097, 0.3374, 0.3485], ["O", 0.7186, 0.1276, 0.8101], ["Ge", 0.3634, 0.6371, 0.5415], ["O", 0.5816, 0.8243, 0.6689], ["O", 0.7982, 0.205, 0.3692], ["O", 0.2176, 0.5153, 0.3684], ["Ge", 0.7622, 0.6836, 0.5657], ["O", 0.6365, 0.665, 0.0949], ["O", 0.4782, 0.417, 0.9404], ["O", 0.0963, 0.21, 0.8719], ["O", 0.8039, 0.9742, 0.3199], ["O", 0.8878, 0.1453, 0.0758], ["O", 0.9599, 0.5093, 0.2094], ["B", 0.1671, 0.7218, 0.8151], ["O", 0.6006, 0.8409, 0.9404], ["Ge", 0.7622, 0.2069, 0.1081], ["B", 0.2037, 0.5783, 0.2766], ["Ge", 0.7503, 0.3307, 0.3205], ["O", 0.4466, 0.7913, 0.1872], ["O", 0.0167, 0.5759, 0.6371], ["Ge", 0.8845, 0.2822, 0.7015], ["O", 0.7823, 0.8123, 0.9791], ["O", 0.9037, 0.9162, 0.155], ["B", 0.8749, 0.5774, 0.193], ["O", 0.2436, 0.5971, 0.6165], ["Ge", 0.0584, 0.5154, 0.8804], ["Ge", 0.1276, 0.2917, 0.7564], ["O", 0.2628, 0.7724, 0.8578], ["O", 0.4119, 0.5122, 0.4855], ["O", 0.4358, 0.5688, 0.1185], ["O", 0.4413, 0.1972, 0.5479], ["Ge", 0.8967, 0.5386, 0.7097], ["O", 0.4214, 0.1684, 0.9977], ["Ge", 0.4446, 0.3054, 0.0311], ["O", 0.7085, 0.2156, 0.9811], ["Ge", 0.9695, 0.0358, 0.1097], ["O", 0.7496, 0.8637, 0.8024], ["Ge", 0.0761, 0.4529, 0.1433], ["Ge", 0.3229, 0.4355, 0.411], ["O", 0.7803, 0.3327, 0.1763], ["O", 0.2756, 0.1665, 0.2053], ["O", 0.6825, 0.1212, 0.1996], ["O", 0.2056, 0.6885, 0.2777], ["Ge", 0.1211, 0.6676, 0.605], ["Ge", 0.4834, 0.1037, 0.4414], ["O", 0.6234, 0.6665, 0.553], ["O", 0.8026, 0.1908, 0.6361], ["O", 0.5365, 0.3, 0.1333], ["O", 0.1897, 0.8937, 0.4913], ["O", 0.343, 0.7347, 0.4408], ["Ge", 0.3017, 0.2256, 0.5715], ["O", 0.4104, 0.9827, 0.4603], ["O", 0.1325, 0.4313, 0.7875], ["O", 0.9072, 1.0, 0.7014], ["O", 0.0383, 0.9962, 0.9864], ["O", 0.1351, 0.7604, 0.7185], ["O", 0.2592, 0.3277, 0.4841], ["O", 0.4416, 0.7427, 0.9627], ["O", 0.192, 0.1401, 0.0315], ["O", 0.1054, 0.7112, 0.4728], ["O", 0.7927, 0.6317, 0.6944], ["O", 0.7961, 0.5855, 0.2775], ["Ge", 0.3217, 0.0985, 0.0794], ["Ge", 0.3171, 0.9077, 0.805], ["Ge", 0.7082, 0.8918, 0.6719], ["O", 0.0932, 0.0097, 0.7707], ["O", 0.2473, 0.885, 0.2844], ["O", 0.8478, 0.2678, 0.8443], ["O", 0.0517, 0.0873, 0.2094], ["O", 0.6948, 0.0302, 0.6459], ["O", 0.2613, 0.0146, 0.8836], ["B", 0.7606, 0.2035, 0.8779], ["Ge", 0.3738, 0.4994, 0.0138], ["Ge", 0.7231, 0.0903, 0.3335], ["Ge", 0.217, 0.7819, 0.3944], ["O", 0.3552, 0.9628, 0.0874], ["O", 0.9238, 0.5276, 0.8487], ["O", 0.3172, 0.3745, 0.0683], ["O", 0.8336, 0.6127, 0.4621], ["O", 0.7916, 0.8242, 0.5705], ["O", 0.8028, 0.4324, 0.4003], ["O", 0.7465, 0.8215, 0.2175], ["O", 0.4467, 0.6974, 0.6337], ["O", 0.3089, 0.5999, 0.9424], ["O", 0.0239, 0.2641, 0.6694], ["Ge", 0.3149, 0.8422, 0.164], ["B", 0.9979, 0.0035, 0.7349], ["B", 0.552, 0.7307, 0.6167], ["Ge", 0.1301, 0.0737, 0.9011], ["O", 0.0806, 0.3167, 0.1916], ["O", 0.6188, 0.0649, 0.433], ["O", 0.117, 0.6462, 0.8814], ["O", 0.4488, 0.9029, 0.8469], ["O", 0.1861, 0.5292, 0.1765], ["O", 0.0663, 0.4472, 0.0037], ["O", 0.8647, 0.6411, 0.1014], ["B", 0.7442, 0.1138, 0.6985], ["B", 0.7095, 0.8399, 0.9046], ["O", 0.2637, 0.7598, 0.0603], ["O", 0.8512, 0.4143, 0.6606], ["B", 0.8174, 0.9055, 0.2316], ["Ge", 0.1426, 0.1917, 0.1685], ["Ge", 0.2866, 0.9745, 0.54], ["Ge", 0.5016, 0.2972, 0.2744], ["O", 0.4599, 0.1653, 0.3156], ["O", 0.3961, 0.3899, 0.2935], ["O", 0.3258, 0.9215, 0.6665], ["O", 0.2605, 0.2639, 0.7059]]}, "run_times": ["r²SCAN and HSE06 on the channel's crystal in our DFT code (8 atoms): 26 s on 16 vCPUs (Intel Xeon).", "melt, quench and vibrations of the glass with PET-MAD, 6 runs (114 atoms): 2,451 to 2,650 s each on 4 vCPUs (AMD EPYC).", "r²SCAN relaxation of the glass in our DFT code, 6 runs (114 atoms): 265 to 439 s each on 16 vCPUs (AMD EPYC, Intel Xeon).", "levels of the glass in our DFT code, once with HSE06 and twice with dielectric-dependent PBE0, 6 runs (114 atoms): 340 to 924 s each on 16 vCPUs (AMD EPYC, Intel Xeon).", "melt and quench of the insulator on the channel with PET-MAD, 10 runs (235 atoms): 533 to 1,844 s each on 16 vCPUs (AMD EPYC, Intel Xeon).", "r²SCAN relaxation of the stack in our DFT code, 10 runs (235 atoms): 141 to 675 s each on 16 vCPUs (AMD EPYC, Intel Xeon)."]}